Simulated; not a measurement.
{"formula": "Ca3Fe2Si4O14", "space_group": "C2/c", "property": "orbital make-up of the electronic states", "method": {"name": "r²SCAN+U (U = 2.5 eV on Fe), with Löwdin's projections of the states", "program": "our DFT code", "known_error": "In our tests on eleven compounds of Cr to Ni, VASP's U, which acts on other orbitals than our DFT code's, gave the d states 1 to 9 points more of the valence edge, in one made the lowest empty state another band's, and moved the d states' centre up by up to 0.4 eV and the anion's p down by up to 0.6 in the five where those were compared, while another choice of orbitals often changes a share by 10 to 60% of itself."}, "notes": ["Our DFT code projects the states on free atoms' orbitals, made orthogonal by Löwdin's method, and our own script averages over energy, so counts and shares are approximate.", "A shell's centre is the mean energy of the middle 80% of its filled states, over all its element's atoms, and its marks are the means around their 10% and 90% points. Its count includes its share of the bonds, so a formally empty shell has one too.", "What a shell has below the lowest energy that is counted, as in the 2s bands of N, O and F, is left out, so its count can be short.", "Energies are from the valence-band top, and states are counted down to −12 eV. A shell may have gaps between its marks, so its centre is a mean and needn't be a level. Weight in a distant band can pull a mark far out, and the centre too.", "The U lowers the filled states of the shell that it acts on and raises the empty ones, so these figures depend on its size.", "The shares of the highest filled and the lowest empty state are means over any states that are degenerate with them. Those within 0.3 eV can differ, since a flatter band nearby can outweigh that state.", "The rest of the states lies in shells that aren't named, such as most elements' outer s, or in no orbital, as between the atoms. Most metals' empty p shells aren't projected on, so their neighbours' counts and shares take in part of that weight.", "The empty d shell of Ca is projected on for the shares, and not for the counts.", "The d shell of Ca is wide enough to take in part of the neighbours' states, so its weight in the filled states can be too high.", "The remaining notes are on the crystal's structure and ground state.", "In our tests on oxides, the gap in r²SCAN with a U missed measured ones by 0.5 eV on average, and was about as often too wide as too narrow.", "r²SCAN+U can choose the wrong magnetic order, or give one to a crystal that really has none."], "structure": {"cell": {"a": 16.957, "b": 7.666, "c": 10.036, "beta": 123.7}, "sites": [["Ca", "4e", 0, 0.3437, 0.25], ["Ca", "8f", 0.1995, 0.0337, 0.4615], ["Fe", "4a", 0, 0, 0], ["Fe", "4e", 0, 0.7933, 0.25], ["Si", "8f", 0.1266, 0.3414, 0.6466], ["Si", "8f", 0.1758, 0.2906, 0.153], ["O", "8f", 0.0528, 0.4071, 0.6876], ["O", "8f", 0.0705, 0.0337, 0.723], ["O", "8f", 0.0862, 0.2051, 0.4993], ["O", "8f", 0.0989, 0.1693, 0.0062], ["O", "8f", 0.1667, 0.4938, 0.0905], ["O", "8f", 0.1814, 0.2885, 0.317], ["O", "8f", 0.2228, 0.2763, 0.819]], "relaxed_in": "r²SCAN+U (U = 2.5 eV on Fe)", "starting_structure": "a calculated one from the Materials Project"}, "values": {"filled_shells": {"Fe 3d": {"electrons_per_atom": 5.6, "centre_eV": -5.99, "lower_mark_eV": -7.3, "upper_mark_eV": -2.0}, "Si 3p": {"electrons_per_atom": 0.9, "centre_eV": -5.77, "lower_mark_eV": -8.1, "upper_mark_eV": -3.3}, "O 2p": {"electrons_per_atom": 5.2, "centre_eV": -3.82, "lower_mark_eV": -7.0, "upper_mark_eV": -1.7}}, "shares_within_0.3_eV_of_the_valence_band_top_percent": {"O 2p": 71, "Fe 3d": 22, "Ca 3d": 2, "Si 3p": 1, "the rest": 4}, "shares_within_0.3_eV_of_the_conduction_band_bottom_percent": {"Fe 3d": 90, "O 2p": 8, "Ca 3d": 1, "the rest": 1}, "shares_of_the_highest_filled_state_percent": {"O 2p": 78, "Fe 3d": 18, "Ca 3d": 1, "the rest": 3}, "shares_of_the_lowest_empty_state_percent": {"Fe 3d": 94, "O 2p": 4, "the rest": 1}}, "ground_state": {"method": "r²SCAN+U", "program": "our DFT code", "energy_above_hull_meV_per_atom": 46, "magnetic_order": "ferrimagnetic"}, "notes_on_the_results": {"notes": ["The remaining notes are on the crystal's structure and ground state.", "Its opposed Fe moments are equal, as in an antiferromagnet, and it counts as ferrimagnetic only because no symmetry relates their sites."]}, "run_times": {"this_property": ["Our DFT code, r²SCAN+U single point with density of states, 2 runs (46 atoms, 4×4×4 k-mesh, 9×9×9 k-mesh for the density of states, spin-polarised): 6.0 to 7.6 min each on 16 vCPUs (AMD EPYC).", "Of these, the runs added for the analysis of the shells (methods run: r²SCAN+U) used 2.0 vCPU-hours.", "Of these, the runs added for the analysis of the band edges (methods run: r²SCAN+U) used 96 vCPU-minutes.", "A calculation may also rest on runs that weren't added for it."]}}